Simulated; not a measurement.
{"formula": "Ag2Mg(CO3)2", "space_group": "C2/m", "property": "effective masses", "method": {"name": "r²SCAN without spin–orbit coupling or phonons, as the bare bands' conductivity masses, averaged over each edge's carriers at 300 K", "program": "The DFT code and BoltzTraP2 26.3.1"}, "notes": ["A carrier's mass is the harmonic mean over directions.", "The distance to the next band is the least at one k-point, among the states within 0.1 eV of the edge.", "Coordinates of k are in the reciprocal axes of the conventional cell.", "The remaining notes are on the crystal's structure and ground state.", "r²SCAN puts Cu's and Ag's filled d levels too high, so such a compound's gap is typically 0.8 to 1.5 eV too narrow, and can close."], "caution": "Some of these results are doubtful; see the notes after them.", "structure": {"cell": {"a": 8.73, "b": 5.053, "c": 6.443, "beta": 120.96}, "sites": [["Ag", "4i", 0.1917, 0, 0.6352], ["Mg", "2a", 0, 0, 0], ["C", "4i", 0.4299, 0, 0.2218], ["O", "4i", 0.2756, 0, 0.1957], ["O", "8j", 0.0125, 0.2806, 0.2412]], "relaxed_in": "r²SCAN", "starting_structure": "a calculated one from the Alexandria database"}, "values": {"electron_mass_mₑ": 0.52, "electron_masses_by_direction_mₑ": {"along b": 0.41, "at 10° from a": 0.5, "at 10° from the normal to the ab plane": 0.76}, "electron_density_of_states_mass_mₑ": 0.53, "effective_density_of_conduction_states_at_300_K_per_cm3": 9.7e+18, "conduction_bottom_at": "Γ", "distance_to_the_next_conduction_band_eV": 2.78, "hole_mass_mₑ": 2.6, "hole_masses_by_direction_mₑ": {"along b": 1.3, "at 5° from a": 2.9, "at 5° from the normal to the ab plane": 14}, "hole_density_of_states_mass_mₑ": 4.7, "effective_density_of_valence_states_at_300_K_per_cm3": 2.5e+20, "valence_top_at": "near k = (0.9, 0, −0.63)", "distance_to_the_next_valence_band_eV": 0.01}, "ground_state": {"method": "r²SCAN", "program": "dft", "energy_above_hull_meV_per_atom": 50, "magnetic_order": "none"}, "notes_on_the_results": {"notes": ["The gap of these bands, 1.76 eV, is well under HSE06's with spin–orbit coupling, 3.01, so their edges may be other states than the real ones, or have other shapes."], "on_the_method": {"known_error": "These bands' gap is far from HSE06's, which our tests don't cover, and a light band's mass can then be off by a factor of two or more."}}, "run_times": {"this_property": ["r²SCAN single point with band energies, 2 runs (11 atoms, 72 k-points): 7 s (bands at 129 k-points) and 8 s (bands at 1 k-point) on 4 vCPUs (AMD EPYC).", "r²SCAN single point with band energies, 4 runs (11 atoms, 72 k-points): from 7 s (bands at 256 k-points) to 10 s (bands at 320 k-points) on 16 vCPUs, summing to 34 s.", "BoltzTraP2, band interpolation and Boltzmann transport (11 atoms, 3 bands, 637 irreducible k-points): 13 s on 4 vCPUs (AMD EPYC).", "Together these used 11 vCPU-minutes."]}}